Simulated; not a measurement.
{"series": "Guests put into the same voids of amorphous Ta₅₀C₂₅N₂₅, in which only the guest changes", "guest": "Re", "host": "amorphous Ta₅₀C₂₅N₂₅", "what": "One extra Re atom, put in turn into each cell's roomiest void and the roomiest that lies 4.5 Å or more from that, and the lowest way that was found out of the place in which it comes to rest. That can be the site of a host atom, which it has pushed away. These are single hops, often uphill or with neighbours moving too, and not a path across the film.", "method": "Plane-wave PAW DFT in our DFT code, in neutral cells at the host's own lattice, with a Gaussian smearing of 0.1 eV and no vibrational terms. r²SCAN relaxed the atoms to about 0.025 eV/Å, and ran climbing-image elastic bands to 0.06, at the one k-point (¼, ¼, ¼) and without the program's default test that a top has only one unstable direction. Its energies are single points with a search for lower electronic states, on a shifted 2×2×2 mesh, with a smooth cutoff centred on 510 eV, and are extrapolated to no smearing. PBEsol and RPBE have the same structures, scaled to the host's volume in that functional, with no relaxation or search of their own, so a very low barrier can come out negative. They start from r²SCAN's state, or for a foreign guest from V to Ni afresh, with a moment on it.", "search": "The learned potential PET-MAD-S 1.6 let the guest fall, up to six times, to any lower state that it found within 2 Å or behind a barrier under 0.3 eV. It then pulled it in up to 16 directions until it rested in a well 2 Å or more away, and relaxed up to six of those paths. r²SCAN ran up to four of the lowest. From r²SCAN's start, another learned potential then made bands to up to 32 points around the guest, and r²SCAN ran up to three of the lowest. Where r²SCAN met a lower start, both searches proposed again from there, for up to six rounds in all. r²SCAN's lowest band from the last start that moves the guest 1.8 Å or more is given, with any that ends in a well preferred. In 1 of the voids a like guest's result pointed to a much lower path or site, so its path, or its whole structure with this guest in its place, was tried too, with more rounds from any lower start. ", "definitions": "The solution energy is the cell's with the guest, less the host's and that of an atom of the guest's element. Where the host relaxed to a lower state once the guest was taken out, that state is the reference (host_settled_by_eV). The barrier is the path's top over its start, and the top over the element is the sum of those two. Any settling of the glass along the path counts in its top and end. An element's reference is its crystal, relaxed in each functional: hexagonal close-packed Re. A rate is (kT/h) exp(−barrier/kT), with that prefactor assumed, for a guest that is already at the start. It ignores the hop back, and so is no rate of diffusion. Neighbours lie within 0.45 Å of the sum of the two covalent radii. Charges and volumes are Bader's, and are null where the program warned of unstable basins at or beside the guest, and for Be, whose charges proved erratic. Moments are Hirshfeld's, and in a host that is otherwise no magnet a small one on the cell alone may be an artefact. atoms_near lists those within 3.6 Å of the guest, by their x, y and z from it in Å. band is at the one k-point, and gives each image's distance of the guest from its start in Å, and its energy in eV. Of the other bands, an unfinished one was usually stopped as too high, so its top is no saddle, and one to no well ends under 0.05 eV below its top. band's_warnings are the program's own codes. estimated_change_at_a_relaxed_volume_eV comes from the pressures and the bulk modulus, and isn't included in any value.", "lab_check": "This missed its check. It rests on three loose measurements of Cu's activation energy, with a mark of 25% on average. The last probably includes the energy of solution, and our mean top over the element is 58% under it. We found no value that we could use for amorphous Ta–N, Ta–Si–N, Ti–Si–N, W–N or a carbide. In 32 scored cases in metallic glasses the same barrier was on average 53% off, and too low in all. So these single hops' barriers and rates shouldn't be taken for those of long-range diffusion. No solution energy was checked.", "known_errors": "Sites differ, so in nitrides and carbides a case's mean solution energy has a standard error of about 0.24 eV (34% of its typical size), and its mean barrier one of 0.23 eV (18%). In other hosts those are 0.16 eV (26%) and 0.18 eV (16%). A missed path leaves a barrier too high, and a missed site leaves a solution energy too high and usually its barrier too low. A settling of the glass that no run exposed counts as binding, and leaves a solution energy too low. The later rounds of the search lowered the first round's top by over 0.1 eV in 161 of 791 voids. In 5% of hops the motion across the top is chiefly the host's, so the barrier of the guest's own step may differ. In 15 cases, a search twice as hard from another seed moved 90 solution energies by a mean of 0.24 eV (31% of their mean size): 22 down and 14 up by over 0.1 eV, and at worst by 2.0. It moved 88 barriers by a mean of 0.29 eV (22% of their mean size): 22 down and 24 up by over 0.1 eV, and at worst by 2.5. It moved those 15 cases' mean barriers by a mean of 0.16 eV (12% of their mean size). Going from the one k-point to the mesh moved 1309 barriers of voids and vacancies by a mean of 0.05 eV (5% of their mean size), and a 3×3×3 mesh then moved 16 voids' barriers by a mean of 0.02 eV (1% of their mean size). VASP's r²SCAN, on the same structures, differed from 23 barriers by a mean of 0.005 eV (0.5% of their mean size). The test of a top's order left 13 voids' barriers unchanged, 12 of them in metallic glasses. Three more, in trial cells of nitrides, gave no comparison, as the repeat found a lower start. No larger cell was tried.", "the_host": {"cells": "3 periodic cells with no surface, chosen from four or five for a low energy and no strong Bragg peak, though so small a cell can be partly ordered or demixed. Learned potentials quenched them from the melt (NEP89, under 1 GPa, at about 800 K/ps; PET-MAD-S 1.6 at about 400 K/ps), with springs to keep hot anions from pairing. The learned PET-MAD-S 1.6 annealed each briefly and kept whichever of 370 or more local disturbances, swaps of unlike atoms among them, lowered it, and r²SCAN relaxed it to about zero stress. Such a glass can still settle further, and a deposited film can be more porous, less pure or crystalline.", "atoms_in_a_cell": {"C": 28, "N": 28, "Ta": 56}, "in_r²SCAN_without_spin": {"density_g_cm3": 13.26, "one_cell's_rough_bulk_modulus_GPa": 240, "states_at_the_Fermi_level_per_eV_and_atom": 0.29, "mean_Bader_charges_e": {"C": -1.75, "N": -1.7, "Ta": 1.73}}}, "over_the_voids": {"solution_energy_eV": {"count": 6, "mean": {"r²SCAN": 0.75, "PBEsol": 0.39, "RPBE": 0.78}, "r²SCAN's_range": [-0.9], "r²SCAN's_standard_error": 0.39, "methods'_agreement_beyond_0.05_eV": {"on_each_member's_sign": {"agree": 5, "disagree": 0, "too_close_to_tell": 1}, "on_each_pair's_order": {"agree": 12, "disagree": 2, "too_close_to_tell": 1}}}, "barrier_eV": {"count": 6, "mean": {"r²SCAN": 1.95, "PBEsol": 2.03, "RPBE": 1.79}, "r²SCAN's_range": [0.83, 3.48], "r²SCAN's_standard_error": 0.4, "methods'_agreement_beyond_0.05_eV": {"on_each_member's_sign": {"agree": 6, "disagree": 0}, "on_each_pair's_order": {"agree": 14, "disagree": 1}}}, "top_over_the_element_eV": {"count": 6, "mean": {"r²SCAN": 2.69, "PBEsol": 2.42, "RPBE": 2.56}, "r²SCAN's_range": [2.18, 3.93], "r²SCAN's_standard_error": 0.27, "methods'_agreement_beyond_0.05_eV": {"on_each_member's_sign": {"agree": 6, "disagree": 0}, "on_each_pair's_order": {"agree": 10, "disagree": 4, "too_close_to_tell": 1}}}}, "voids": [{"cell": 1, "solution_energy_eV": {"r²SCAN": 1.4, "PBEsol": 0.91, "RPBE": 1.45}, "barrier_eV": {"r²SCAN": 0.83, "PBEsol": 0.72, "RPBE": 0.61}, "top_over_the_element_eV": {"r²SCAN": 2.23, "PBEsol": 1.64, "RPBE": 2.06}, "end_over_start_eV": {"r²SCAN": 0.24, "PBEsol": 0.2, "RPBE": 0.1}, "log10_of_the_hop's_rate_per_s": {"100 °C": {"r²SCAN": 1.6, "PBEsol": 3.2, "RPBE": 4.6, "spread": 3.0}, "400 °C": {"r²SCAN": 6.9, "PBEsol": 7.7, "RPBE": 8.6, "spread": 1.7}}, "in_r²SCAN": {"start's_distance_from_the_void_Å": 0.3, "at_the_start": {"neighbours": {"C": {"count": 1, "shortest_Å": 2.12, "mean_Å": 2.12}, "N": {"count": 3, "shortest_Å": 2.12, "mean_Å": 2.22}, "Ta": {"count": 8, "shortest_Å": 2.67, "mean_Å": 2.82}}, "charge_e": 0.09, "volume_Å³": 16.2, "moment_μB": 0.0}, "host_atoms_displaced_over_1_Å_at_the_start": {}, "rise_in_the_cell's_pressure_on_insertion_GPa": 0.74, "estimated_change_at_a_relaxed_volume_eV": {"solution_energy": -0.01, "barrier": 0.01}, "at_the_top": {"neighbours": {"C": {"count": 3, "shortest_Å": 2.03, "mean_Å": 2.29}, "Ta": {"count": 10, "shortest_Å": 2.53, "mean_Å": 3.01}}, "charge_e": -0.28, "volume_Å³": 18.4, "moment_μB": 0.0}, "moving_most_across_the_top": "the guest", "at_the_end": {"neighbours": {"C": {"count": 3, "shortest_Å": 1.9, "mean_Å": 2.07}, "Ta": {"count": 8, "shortest_Å": 2.56, "mean_Å": 2.99}}, "charge_e": 0.28, "volume_Å³": 16.6, "moment_μB": 0.0}, "jump_Å": 2.09, "neighbours_left_behind": 6, "other_atoms_that_moved_over_1_Å": [], "band": [[0.0, 0.0], [0.5, 0.14], [0.5, 0.1], [0.7, 0.76], [1.4], [1.9, 0.49], [2.1, -0.01], [2.1, -0.04], [2.1, 0.37], [2.1, 0.28], [2.1, 0.3]], "band's_warnings": ["neb_end_point"], "other_bands'_tops_eV": ["0.97", "1.01", "2.40 (unfinished)", "2.79 (unfinished)"], "moved_with_spin": false, "rise_in_the_cell's_pressure_from_start_to_top_GPa": -0.25}}, {"cell": 1, "doubts": ["Some of these results are doubtful; see the notes after them."], "solution_energy_eV": {"PBEsol": 0.72, "RPBE": 1.18}, "barrier_eV": {"r²SCAN": 1.2, "PBEsol": 1.02, "RPBE": 1.0}, "top_over_the_element_eV": {"PBEsol": 1.74, "RPBE": 2.19}, "end_over_start_eV": {"r²SCAN": 0.29, "PBEsol": 0.19, "RPBE": 0.19}, "log10_of_the_hop's_rate_per_s": {"100 °C": {"r²SCAN": -3.4, "PBEsol": -0.9, "RPBE": -0.7, "spread": 2.7}, "400 °C": {"r²SCAN": 4.1, "PBEsol": 5.5, "RPBE": 5.6, "spread": 1.5}}, "host_settled_by_eV": {"r²SCAN": 0.26}, "in_r²SCAN": {"start's_distance_from_the_void_Å": 0.5, "at_the_start": {"neighbours": {"C": {"count": 1, "shortest_Å": 2.12, "mean_Å": 2.12}, "N": {"count": 3, "shortest_Å": 2.09, "mean_Å": 2.26}, "Ta": {"count": 10, "shortest_Å": 2.51, "mean_Å": 2.94}}, "charge_e": 0.1, "volume_Å³": 16.2, "moment_μB": 0.0}, "host_atoms_displaced_over_1_Å_at_the_start": {"C": 1, "N": 1, "Ta": 1}, "rise_in_the_cell's_pressure_on_insertion_GPa": 1.26, "estimated_change_at_a_relaxed_volume_eV": {"solution_energy": 0.03, "barrier": 0.0}, "at_the_top": {"neighbours": {"C": {"count": 2, "shortest_Å": 1.99, "mean_Å": 2.08}, "N": {"count": 2, "shortest_Å": 2.16, "mean_Å": 2.25}, "Ta": {"count": 9, "shortest_Å": 2.67, "mean_Å": 3.01}}, "charge_e": 0.3, "volume_Å³": 15.9, "moment_μB": 0.0}, "moving_most_across_the_top": "the guest", "at_the_end": {"neighbours": {"C": {"count": 4, "shortest_Å": 2.09, "mean_Å": 2.2}, "Ta": {"count": 9, "shortest_Å": 2.6, "mean_Å": 3.03}}, "charge_e": 0.32, "volume_Å³": 17.3, "moment_μB": 0.0}, "jump_Å": 2.77, "neighbours_left_behind": 9, "other_atoms_that_moved_over_1_Å": ["Ta 2.5", "Ta 2.2", "N 1.7", "N 1.7", "C 1.4"], "band": [[0.0, 0.0], [0.6, 0.64], [0.7, 0.49], [0.8, 0.75], [1.3, 1.25], [1.7, 0.86], [1.7, 0.7], [1.8, 0.57], [1.8, 0.16], [2.3, 0.48], [2.8, 0.25]], "band's_warnings": ["neb_end_point"], "other_bands'_tops_eV": ["2.67", "2.74", "2.93", "2.83 (unfinished)"], "moved_with_spin": false, "rise_in_the_cell's_pressure_from_start_to_top_GPa": 0.2}, "notes_on_the_results": {"doubts": ["The guest was still finding lower places when its search ended, so fewer ways out of the last were tried."]}}, {"cell": 2, "solution_energy_eV": {"r²SCAN": 0.04, "PBEsol": -0.27, "RPBE": 0.03}, "barrier_eV": {"r²SCAN": 2.13, "PBEsol": 2.73, "RPBE": 2.11}, "top_over_the_element_eV": {"r²SCAN": 2.18, "PBEsol": 2.47, "RPBE": 2.15}, "end_over_start_eV": {"r²SCAN": 1.83, "PBEsol": 2.3, "RPBE": 1.75}, "log10_of_the_hop's_rate_per_s": {"100 °C": {"r²SCAN": -15.9, "PBEsol": -24.0, "RPBE": -15.7, "spread": 8.3}, "400 °C": {"r²SCAN": -2.8, "PBEsol": -7.3, "RPBE": -2.7, "spread": 4.6}}, "in_r²SCAN": {"start's_distance_from_the_void_Å": 0.4, "at_the_start": {"neighbours": {"C": {"count": 3, "shortest_Å": 2.14, "mean_Å": 2.21}, "N": {"count": 1, "shortest_Å": 2.08, "mean_Å": 2.08}, "Ta": {"count": 11, "shortest_Å": 2.62, "mean_Å": 3.03}}, "charge_e": 0.12, "volume_Å³": 15.5, "moment_μB": 0.0, "atoms_near": "N -0.63 0.16 1.98; C 1.43 -0.09 -1.59; C -1.44 1.43 -0.82; C 1.90 -1.07 0.78; Ta -1.78 -1.73 0.85; Ta -0.06 -1.71 -2.03; Ta 2.48 1.04 0.34; Ta 0.04 1.33 -2.52; Ta -2.30 1.27 1.19; Ta -0.14 2.95 -0.07; Ta 1.09 -0.82 2.74; Ta -2.69 -0.10 -1.60; N -2.06 -2.17 -1.29; N -1.15 -0.29 -3.07; Ta 1.24 -3.09 0.87; N 1.57 2.87 1.15; Ta 0.55 1.93 2.85; Ta 2.93 -1.67 -1.06"}, "host_atoms_displaced_over_1_Å_at_the_start": {}, "rise_in_the_cell's_pressure_on_insertion_GPa": 1.59, "estimated_change_at_a_relaxed_volume_eV": {"solution_energy": 0.01, "barrier": -0.11}, "at_the_top": {"neighbours": {"C": {"count": 1, "shortest_Å": 2.22, "mean_Å": 2.22}, "N": {"count": 1, "shortest_Å": 1.97, "mean_Å": 1.97}, "Ta": {"count": 11, "shortest_Å": 2.5, "mean_Å": 3.11}}, "charge_e": -0.41, "volume_Å³": 19.8, "moment_μB": 0.0}, "moving_most_across_the_top": "the guest", "at_the_end": {"neighbours": {"C": {"count": 1, "shortest_Å": 2.08, "mean_Å": 2.08}, "N": {"count": 1, "shortest_Å": 1.93, "mean_Å": 1.93}, "Ta": {"count": 9, "shortest_Å": 2.51, "mean_Å": 2.9}}, "charge_e": -0.49, "volume_Å³": 18.8, "moment_μB": 0.0}, "jump_Å": 2.48, "neighbours_left_behind": 8, "other_atoms_that_moved_over_1_Å": ["C 1.9", "C 1.8", "Ta 1.7"], "band": [[0.0, 0.0], [0.1, 1.21], [0.1, 0.73], [0.8, 1.11], [1.3, 1.04], [2.1, 2.1], [2.5, 1.79]], "other_bands'_tops_eV": ["3.99", "3.99", "3.12 (unfinished)", "4.34 (unfinished)", "4.53 (unfinished)"], "moved_with_spin": false, "rise_in_the_cell's_pressure_from_start_to_top_GPa": 2.03}}, {"cell": 2, "solution_energy_eV": {"r²SCAN": 1.32, "PBEsol": 1.24, "RPBE": 1.38}, "barrier_eV": {"r²SCAN": 2.61, "PBEsol": 2.6, "RPBE": 2.28}, "top_over_the_element_eV": {"r²SCAN": 3.93, "PBEsol": 3.84, "RPBE": 3.65}, "end_over_start_eV": {"r²SCAN": 1.12, "PBEsol": 1.08, "RPBE": 0.98}, "log10_of_the_hop's_rate_per_s": {"100 °C": {"r²SCAN": -22.4, "PBEsol": -22.2, "RPBE": -17.8, "spread": 4.6}, "400 °C": {"r²SCAN": -6.4, "PBEsol": -6.3, "RPBE": -3.9, "spread": 2.5}}, "in_r²SCAN": {"start's_distance_from_the_void_Å": 0.2, "at_the_start": {"neighbours": {"C": {"count": 1, "shortest_Å": 2.33, "mean_Å": 2.33}, "N": {"count": 2, "shortest_Å": 2.16, "mean_Å": 2.18}, "Ta": {"count": 9, "shortest_Å": 2.56, "mean_Å": 2.92}}, "charge_e": -0.25, "volume_Å³": 17.1, "moment_μB": 0.0}, "host_atoms_displaced_over_1_Å_at_the_start": {}, "rise_in_the_cell's_pressure_on_insertion_GPa": 1.79, "estimated_change_at_a_relaxed_volume_eV": {"solution_energy": 0.01, "barrier": -0.08}, "at_the_top": {"neighbours": {"C": {"count": 2, "shortest_Å": 2.16, "mean_Å": 2.28}, "N": {"count": 1, "shortest_Å": 2.03, "mean_Å": 2.03}, "Ta": {"count": 8, "shortest_Å": 2.5, "mean_Å": 2.92}}, "charge_e": -0.34, "volume_Å³": 18.4, "moment_μB": 0.0, "atoms_near": "N 0.07 -0.72 1.90; C 0.19 2.05 -0.65; C -1.15 2.10 -0.17; Ta 1.80 0.80 1.54; Ta -1.29 0.82 -2.00; Ta -1.69 -2.17 -0.34; Ta 1.75 1.13 -1.88; Ta -1.88 0.52 2.08; C -1.39 -1.31 -2.34; N 2.81 -1.07 0.80; Ta 2.32 -1.75 -1.23; Ta 1.53 -2.39 1.75; N -2.67 -1.34 1.58; Ta -0.07 3.18 1.33; N 2.84 1.95 -0.19; N -0.28 -3.31 1.03; C 0.69 1.96 2.89; C 0.34 1.00 -3.41"}, "moving_most_across_the_top": "the guest", "at_the_end": {"neighbours": {"C": {"count": 3, "shortest_Å": 2.06, "mean_Å": 2.4}, "N": {"count": 2, "shortest_Å": 2.01, "mean_Å": 2.09}, "Ta": {"count": 9, "shortest_Å": 2.48, "mean_Å": 3.0}}, "charge_e": 0.41, "volume_Å³": 15.8, "moment_μB": 0.0}, "jump_Å": 2.5, "neighbours_left_behind": 7, "other_atoms_that_moved_over_1_Å": ["Ta 1.5"], "band": [[0.0, 0.0], [0.1, 0.16], [0.3, 0.5], [0.6, 1.49], [1.1, 2.68], [1.6, 2.35], [1.8, 2.3], [2.0, 1.66], [2.5, 1.25], [2.5, 1.18]], "other_bands'_tops_eV": ["2.68", "3.37 (unfinished)", "4.71 (unfinished)", "4.94 (unfinished)"], "moved_with_spin": false, "rise_in_the_cell's_pressure_from_start_to_top_GPa": 1.51}}, {"cell": 3, "doubts": ["Some of these results are doubtful; see the notes after them."], "solution_energy_eV": {"r²SCAN": -0.9, "PBEsol": -1.21, "RPBE": -0.83}, "barrier_eV": {"r²SCAN": 3.48, "PBEsol": 3.67, "RPBE": 3.36}, "top_over_the_element_eV": {"r²SCAN": 2.58, "PBEsol": 2.47, "RPBE": 2.54}, "end_over_start_eV": {"r²SCAN": 2.67, "PBEsol": 2.85, "RPBE": 2.68}, "log10_of_the_hop's_rate_per_s": {"100 °C": {"r²SCAN": -34.2, "PBEsol": -36.7, "RPBE": -32.5, "spread": 4.2}, "400 °C": {"r²SCAN": -12.9, "PBEsol": -14.4, "RPBE": -12.0, "spread": 2.4}}, "host_settled_by_eV": {"r²SCAN": 0.38}, "in_r²SCAN": {"start's_distance_from_the_void_Å": 0.4, "at_the_start": {"neighbours": {"C": {"count": 3, "shortest_Å": 2.13, "mean_Å": 2.2}, "N": {"count": 1, "shortest_Å": 2.2, "mean_Å": 2.2}, "Ta": {"count": 10, "shortest_Å": 2.75, "mean_Å": 2.99}}, "charge_e": 0.07, "volume_Å³": 16.3, "moment_μB": 0.0}, "host_atoms_displaced_over_1_Å_at_the_start": {"N": 1}, "rise_in_the_cell's_pressure_on_insertion_GPa": 1.38, "estimated_change_at_a_relaxed_volume_eV": {"solution_energy": -0.03, "barrier": -0.11}, "at_the_top": {"neighbours": {"C": {"count": 1, "shortest_Å": 2.11, "mean_Å": 2.11}, "N": {"count": 1, "shortest_Å": 2.07, "mean_Å": 2.07}, "Ta": {"count": 7, "shortest_Å": 2.52, "mean_Å": 2.94}}, "charge_e": -0.16, "volume_Å³": 20.8, "moment_μB": 0.0, "atoms_near": "N 2.05 0.18 -0.20; C -1.98 -0.33 -0.66; Ta -1.81 1.75 0.07; Ta 0.40 0.41 2.46; Ta 1.50 -0.95 -1.96; Ta -1.07 0.08 -2.65; Ta -2.58 -0.93 1.26; N -0.94 2.12 1.94; N 1.53 -2.59 -0.51; C -0.49 -2.14 -2.50; Ta 2.96 -1.60 0.66; N 2.38 -0.23 2.47; Ta 2.75 1.83 -1.33; C -1.27 -0.41 3.32"}, "moving_most_across_the_top": "the guest", "at_the_end": {"neighbours": {"N": {"count": 2, "shortest_Å": 2.19, "mean_Å": 2.22}, "Ta": {"count": 8, "shortest_Å": 2.54, "mean_Å": 2.83}}, "charge_e": -0.52, "volume_Å³": 18.8, "moment_μB": 0.0}, "jump_Å": 3.34, "neighbours_left_behind": 10, "other_atoms_that_moved_over_1_Å": ["C 3.2", "Ta 1.3"], "band": [[0.0, 0.0], [0.0, 0.32], [0.0, 1.1], [0.0, 0.23], [0.1, 0.27], [0.3, 1.55], [1.1, 2.66], [2.0, 3.36], [2.6, 2.79], [2.7, 2.96], [3.3, 2.73]], "band's_warnings": ["neb_end_point"], "other_bands'_tops_eV": ["3.48", "3.71", "4.28 (unfinished)", "4.40 (unfinished)", "4.44 (unfinished)"], "moved_with_spin": false, "rise_in_the_cell's_pressure_from_start_to_top_GPa": 1.54}, "notes_on_the_results": {"doubts": ["The host settled by 0.4 eV around this guest, so its cell is no longer quite the one that other guests met."]}}, {"cell": 3, "doubts": ["Some of these results are doubtful; see the notes after them."], "solution_energy_eV": {"PBEsol": 0.95, "RPBE": 1.45}, "barrier_eV": {"PBEsol": 1.43, "RPBE": 1.34}, "top_over_the_element_eV": {"PBEsol": 2.38, "RPBE": 2.8}, "end_over_start_eV": {"PBEsol": -1.14, "RPBE": -1.41}, "log10_of_the_hop's_rate_per_s": {"100 °C": {"r²SCAN": -6.3, "PBEsol": -6.4, "RPBE": -5.3, "spread": 1.1}, "400 °C": {"r²SCAN": 2.5, "PBEsol": 2.5, "RPBE": 3.1, "spread": 0.6}}, "host_settled_by_eV": {"r²SCAN": 0.38}, "in_r²SCAN": {"start's_distance_from_the_void_Å": 0.2, "at_the_start": {"neighbours": {"C": {"count": 2, "shortest_Å": 2.19, "mean_Å": 2.44}, "N": {"count": 3, "shortest_Å": 2.03, "mean_Å": 2.15}, "Ta": {"count": 9, "shortest_Å": 2.64, "mean_Å": 2.94}}, "charge_e": 0.5, "volume_Å³": 14.2, "moment_μB": 0.0, "atoms_near": "N -0.88 -0.64 1.71; N -1.67 1.32 -0.12; C 1.56 1.12 -1.07; N 1.37 -1.63 0.85; Ta -0.28 2.17 -1.47; C -1.72 -1.53 -1.38; Ta 1.01 -0.02 2.51; Ta -1.00 -2.48 0.64; Ta 0.09 -1.21 -2.51; Ta 2.80 -0.36 -0.09; Ta 1.56 2.28 0.89; N -0.60 0.72 -2.87; Ta -2.54 0.47 1.55; N -0.02 1.97 2.41; N 2.04 -1.54 -1.90; Ta -2.53 0.48 -1.93"}, "host_atoms_displaced_over_1_Å_at_the_start": {"N": 1}, "rise_in_the_cell's_pressure_on_insertion_GPa": 1.11, "estimated_change_at_a_relaxed_volume_eV": {"solution_energy": -0.02, "barrier": 0.0}, "at_the_top": {"neighbours": {"C": {"count": 2, "shortest_Å": 2.16, "mean_Å": 2.18}, "N": {"count": 2, "shortest_Å": 2.0, "mean_Å": 2.0}, "Ta": {"count": 7, "shortest_Å": 2.62, "mean_Å": 2.93}}, "charge_e": 0.76, "volume_Å³": 14.6, "moment_μB": 0.0}, "moving_most_across_the_top": "Ta, 2.6 Å from the guest", "at_the_end": {"neighbours": {"C": {"count": 1, "shortest_Å": 1.92, "mean_Å": 1.92}, "N": {"count": 2, "shortest_Å": 2.04, "mean_Å": 2.05}, "Ta": {"count": 9, "shortest_Å": 2.71, "mean_Å": 3.11}}, "charge_e": 0.42, "volume_Å³": 17.6, "moment_μB": 0.0}, "jump_Å": 2.77, "neighbours_left_behind": 10, "other_atoms_that_moved_over_1_Å": ["Ta 2.9"], "band": [[0.0, 0.0], [0.4, 0.61], [0.7, 1.11], [1.1, 1.07], [1.2, 0.92], [1.6, 1.42], [1.8, 1.16], [2.2, 1.16], [2.7, -0.29], [2.8, -1.15], [2.8, -1.4]], "other_bands'_tops_eV": ["1.42", "2.11 (unfinished)", "2.60 (unfinished)", "3.19 (unfinished)"], "moved_with_spin": false, "rise_in_the_cell's_pressure_from_start_to_top_GPa": -0.1}, "notes_on_the_results": {"doubts": ["The host settled by 0.4 eV around this guest, so its cell is no longer quite the one that other guests met."]}}], "run_times": ["a search for paths on the learned potential PET-MAD-S 1.6 (113 atoms): 4,804 s on 16 vCPUs (AMD EPYC).", "r²SCAN relaxations and elastic bands in our DFT code, for a guest in a void, 18 runs (113 atoms): 50 to 188 s each on one H100.", "searches for saddles and their ends with a learned potential, and not DFT, 9 runs (113 atoms): 72 to 225 s each on one shared H100.", "searches for lower electronic states, and single points in r²SCAN, PBEsol and RPBE, in our DFT code, 10 runs (112 to 113 atoms): 41 to 117 s each on one H100.", "a search for paths on the learned potential PET-MAD-S 1.6, 2 runs (113 atoms): 1,799 to 1,877 s each on 4 vCPUs (Intel Xeon).", "r²SCAN relaxation of an element's crystal in our DFT code (2 atoms): 13 s on 8 vCPUs (AMD EPYC).", "PBEsol relaxation of an element's crystal in our DFT code (2 atoms): 9 s on 8 vCPUs (AMD EPYC).", "RPBE relaxation of an element's crystal in our DFT code (2 atoms): 10 s on 8 vCPUs (AMD EPYC).", "searches for lower electronic states, and single points in r²SCAN, PBEsol and RPBE, in our DFT code, 2 runs (112 atoms): 37 to 47 s each on one H200."]}